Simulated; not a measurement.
{"formula": "SrFeIrP2", "space_group": "I-4m2", "property": "orbital make-up of the electronic states", "method": {"name": "r²SCAN, with Löwdin's projections of the states", "program": "our DFT code", "known_error": "In our tests on 61 crystals, our DFT code and VASP agreed within 0.05 eV on a centre and 1 point on a share nine times in ten, but another choice of orbitals often changes a share by 10 to 60% of itself, and typically moves a centre by 0.1 eV, or by 0.3 for an early metal's d and 0.7 for a metal's p."}, "notes": ["Our DFT code projects the states on free atoms' orbitals, made orthogonal by Löwdin's method, and our own script averages over energy, so counts and shares are approximate.", "A shell's centre is the mean energy of the middle 80% of its filled states, over all its element's atoms, and its marks are the means around their 10% and 90% points. Its count includes its share of the bonds, so a formally empty shell has one too.", "Energies are from the Fermi level, and states are counted down to −12 eV, or −17 for P 3p. A shell may have gaps between its marks, so its centre is a mean and needn't be a level. Weight in a distant band can pull a mark far out, and the centre too.", "Densities of states are of both spins, and are converged to about 5%, except beside narrow peaks and in dips. Those at the Fermi level are averaged over about 0.1 eV, so beside a steep edge they take in its tail.", "The rest of the states lies in shells that aren't named, such as most elements' outer s, or in no orbital, as between the atoms. Most metals' empty p shells aren't projected on, so their neighbours' counts and shares take in part of that weight.", "The empty d shell of Sr is projected on for the shares, and not for the counts.", "The d shell of Sr is wide enough to take in part of the neighbours' states, so its weight at the Fermi level can be too high.", "These states are calculated without spin–orbit coupling, which would split Ir 5d.", "The remaining notes are on the crystal's structure and ground state.", "r²SCAN puts the magnetic metals Cr, Fe and Co too low in energy beside many of their compounds, so one that has been made can seem unstable, most of all where that element is among its competing phases.", "r²SCAN can give a metal moments that are too large, or that the real one lacks, and can choose the wrong order."], "caution": "The crystal's structure or ground state is in some doubt; see the notes after the results.", "structure": {"cell": {"a": 3.95, "c": 11.642}, "sites": [["Sr", "2a", 0, 0, 0], ["Fe", "2c", 0, 0.5, 0.25], ["Ir", "2d", 0, 0.5, 0.75], ["P", "4e", 0, 0, 0.3527]], "relaxed_in": "r²SCAN", "starting_structure": "a calculated one from the Alexandria database"}, "values": {"filled_shells": {"Fe 3d": {"electrons_per_atom": 6.9, "centre_eV": -2.58, "lower_mark_eV": -5.0, "upper_mark_eV": -0.7}, "Ir 5d": {"electrons_per_atom": 8.1, "centre_eV": -4.06, "lower_mark_eV": -6.5, "upper_mark_eV": -1.3}, "P 3p": {"electrons_per_atom": 3.9, "centre_eV": -4.66, "lower_mark_eV": -6.7, "upper_mark_eV": -1.4}}, "states_at_the_fermi_level_per_eV_per_atom": 0.75, "mean_states_per_eV_per_atom_in_ranges_from_the_fermi_level": {"−1.5 to 0 eV": 0.54, "−0.3 to 0 eV": 0.54, "0 to 0.3 eV": 0.71, "0 to 1.5 eV": 0.56}, "shares_at_the_fermi_level_percent": {"Fe 3d": 39, "Ir 5d": 19, "P 3p": 18, "Sr 4d": 13, "the rest": 11}, "states_at_the_fermi_level_per_eV_per_atom_of_its_element": {"Sr 4d": 0.49, "Fe 3d": 1.46, "Ir 5d": 0.73, "P 3p": 0.34}}, "ground_state": {"method": "r²SCAN", "program": "our DFT code", "energy_above_hull_meV_per_atom": 74, "magnetic_order": "antiferromagnetic"}, "notes_on_the_results": {"notes": ["Within 1.5 eV of the Fermi level the density of states, per eV and atom and averaged over about 0.1 eV, is highest (1.07) at −1.15 eV. It stays above half of that from −1.28 to −0.68 eV. Within 1.5 eV of the Fermi level it is lowest (0.14) at −0.45 eV.", "The remaining notes are on the crystal's structure and ground state.", "In its magnetic order, a distortion strains the crystal by up to 0.5%, which is averaged out in the structure that is given."]}, "run_times": {"this_property": ["Our DFT code, r²SCAN single point with density of states, 2 runs (10 atoms, 7×7×7 k-mesh, 2,028-point k-mesh for the density of states, spin-polarised): 1.9 to 2.1 min each on 16 vCPUs (AMD EPYC).", "Of these, the runs added for the analysis of the shells (methods run: r²SCAN) used 30 vCPU-minutes.", "Of these, the runs added for the analysis of the Fermi level (methods run: r²SCAN) used 34 vCPU-minutes.", "A calculation may also rest on runs that weren't added for it."]}}